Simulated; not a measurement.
{"formula": "Ni5Pt7", "space_group": "C2", "property": "magnetic ground state among collinear orders", "method": {"name": "r²SCAN", "program": "dft", "known_error": "On metals of V to Ni other than oxides and halides in our tests, it told rightly whether a magnet has a net moment or is an antiferromagnet in 82 of 96, made strong magnets' net moments 14% too large on average, and gave moments to 13 of 22 that have no magnetic order. Its competing phases and elements may have used one too. Put on one zero, their energies agreed within 0.13 meV per atom in nine of ten, but about one magnetic run in fifty ended in another state."}, "notes": ["The moments are spins alone, and a site's is that within a sphere whose radius is about 0.4 of its atom's shortest bond.", "A label such as Ni1 counts that element's sites, in the structure's order.", "The values with spin–orbit coupling rest on a further run, with no atom moved and the spins started along c. All the others leave it out.", "Moments that are too large can reverse the polarisation's sign, as they do in iron.", "In our tests r²SCAN made most magnetic metals' net moments too large, a few by over half. A weak moment can be several times too large, and even a large one may not be real."], "caution": "Some of these results are doubtful; see the notes after them.", "values": {"magnetic_order": "ferromagnetic", "kind_of_order_is_decided_in_this_method": true, "net_moment_μB_per_formula_unit": 7.12, "magnetisation_T": 0.51, "site_moments_μB": {"Ni1": 1.0, "Ni2": 0.99, "Ni3": 1.01, "Pt1": 0.31, "Pt2": 0.36, "Pt3": 0.29, "Pt4": 0.4, "Pt5": 0.39}, "spin_polarisation_at_fermi_level_percent": -59, "with_spin_orbit": {"sizes_of_spin_moments_μB": {"Ni": 0.97, "Pt": {"from": 0.26, "to": 0.37}}, "net_spin_moment_μB_per_formula_unit": 6.72}, "without_it_on_the_same_k_points": {"sizes_of_spin_moments_μB": {"Ni": 1.0, "Pt": {"from": 0.28, "to": 0.41}}, "net_spin_moment_μB_per_formula_unit": 7.12}, "list_of_orders": [{"order": "parallel spins", "energy_meV_per_magnetic_atom": 0}, {"order": "spins opposed in none of the Ni3–Pt4 pairs at 2.60 Å, all of the Ni1–Pt4 pairs at 2.65 Å, all of the Ni1–Ni2 pairs at 2.68 Å and none of the Ni2–Ni3 pairs at 2.68 Å (0.3 μB on Pt)", "energy_meV_per_magnetic_atom": 58}, {"order": "spins opposed in none of the Ni3–Pt4 pairs at 2.60 Å, all of the Ni1–Pt4 pairs at 2.65 Å, all of the Ni1–Ni2 pairs at 2.68 Å and none of the Ni2–Ni3 pairs at 2.68 Å", "energy_meV_per_magnetic_atom": 59}, {"order": "spins opposed in all of the Ni3–Pt4 pairs at 2.60 Å, none of the Ni1–Pt4 pairs at 2.65 Å, none of the Ni1–Ni2 pairs at 2.68 Å and 1/3 of the Ni2–Ni3 pairs at 2.68 Å (0.2 μB on only 3/5 of the Pt)", "energy_meV_per_magnetic_atom": 64}]}, "structure": {"cell": {"a": 13.147, "b": 5.341, "c": 4.657, "beta": 90.52}, "sites": [["Ni", "2a", 0, 0, 0], ["Ni", "4c", 0.1665, 0.0069, 0.3335], ["Ni", "4c", 0.1684, 0.2541, 0.8335], ["Pt", "2a", 0, 0.4901, 0], ["Pt", "2b", 0, 0.241, 0.5], ["Pt", "2b", 0, 0.7555, 0.5], ["Pt", "4c", 0.1687, 0.7634, 0.847], ["Pt", "4c", 0.1712, 0.5027, 0.3423]], "relaxed_in": "r²SCAN", "starting_structure": "a calculated one from the Alexandria database"}, "ground_state": {"method": "r²SCAN", "program": "dft", "energy_above_hull_meV_per_atom": 48}, "notes_on_the_results": {"notes": ["By their coarse meshes of k-points, the list's energies can be several meV off.", "The polarisation is averaged over about 0.1 eV, and is negative since it favours the minority spin.", "This is the lowest state found from 44 collinear starts. The list's distances and energies, per Ni, are from rougher runs with fewer k-points, on the structure relaxed from parallel spins. The list leaves out further states, from +64 up."]}}